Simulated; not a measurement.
{"formula": "KAg2NbSe4", "space_group": "Ama2", "property": "phonon spectrum", "method": {"name": "harmonic phonons by finite displacements in r²SCAN+rVV10", "program": "Our DFT code for the forces and phonopy 4.13 for the interpolation, with our own scripts for the force constants and sums", "known_error": "In our tests of r²SCAN, 11 of 136 crystals with a measured structure had an imaginary mode, and in 7 crystals whose lowest mode was at 20i to 73i cm⁻¹, VASP's lay within 9 cm⁻¹ of it."}, "notes": ["The force constants are from frozen waves at 6 distinct wavevectors, on a superlattice that is at least 12 Å across.", "The LO–TO splitting is from Born charges and ε∞ found by perturbation theory in our DFT code with r²SCAN.", "The optical frequencies at Γ are without the shift of the longitudinal modes.", "The zone's boundary is listed only where a wave doubles the cell.", "The dispersion's lines are in the reciprocal axes of the conventional cell, and run from Γ up to the wave that doubles the primitive cell. A point with * is interpolated, which is least sure for the lowest branches, and can make a real mode imaginary. At ζ = 0 the longitudinal modes have their shift for that direction.", "A negative frequency is an imaginary one.", "Wavevectors q are in the reciprocal axes of the conventional cell. After ≡ comes the shortest equivalent one.", "The remaining notes are on the crystal's structure and ground state.", "r²SCAN+rVV10 puts Cu's and Ag's filled d levels too high, so such a compound's gap is typically 0.6 to 1.1 eV too narrow, and can close."], "caution": "Some of these results are doubtful; see the notes after them.", "values": {"has_imaginary_modes": true, "most_imaginary_frequency_cm-1": -25, "most_imaginary_at": "q = (0, 0, 1) ≡ (0, 1, 0)", "highest_frequency_cm-1": 321, "optical_frequencies_at_gamma_cm-1": [14, 17, 26, 28, 29, 36, 38, 39, 40, 44, 49, 49, 63, 77, 79, 80, 95, 100, 108, 109, 113, 121, 125, 133, 134, 138, 145, 147, 150, 151, 157, 164, 170, 175, 176, 177, 182, 235, 237, 295, 297, 297, 298, 313, 316], "highest_longitudinal_frequency_at_gamma_cm-1": 321, "frequencies_at_zone_boundary_cm-1": {"q = (0, 0, 1) ≡ (0, 1, 0)": [-25, 12, 17, 20, 22, 30, 30, 34, 35, 37, 39, 43, 48, 51, 53, 57, 80, 83, 84, 95, 100, 107, 108, 114, 121, 124, 133, 134, 142, 145, 147, 151, 152, 154, 164, 171, 174, 177, 177, 182, 234, 238, 296, 296, 298, 300, 313, 321], "q = (1/2, 1/2, 1/2)": [-18, 19, 22, 26, 32, 34, 35, 37, 39, 39, 42, 42, 50, 54, 73, 73, 80, 81, 90, 91, 99, 99, 111, 112, 113, 115, 137, 140, 146, 146, 151, 151, 156, 156, 165, 166, 172, 174, 179, 180, 238, 238, 298, 298, 300, 302, 317, 317], "q = (0, 1/2, 1/2)": [-13, -10, 20, 20, 28, 28, 30, 33, 40, 40, 41, 44, 46, 56, 70, 74, 79, 80, 88, 94, 98, 101, 110, 111, 114, 116, 136, 138, 143, 145, 150, 154, 156, 157, 164, 169, 174, 176, 177, 180, 237, 240, 297, 299, 300, 301, 318, 319], "q = (1/2, 0, 1) ≡ (1/2, 1, 0)": [-3, -3, 13, 13, 27, 27, 32, 32, 37, 37, 44, 44, 54, 54, 61, 61, 80, 80, 89, 89, 104, 104, 111, 111, 121, 121, 136, 136, 143, 143, 150, 150, 153, 153, 166, 166, 174, 174, 180, 180, 235, 235, 294, 294, 299, 299, 316, 316], "q = (1/2, 0, 0)": [12, 12, 23, 23, 32, 32, 35, 35, 38, 38, 42, 42, 44, 44, 59, 59, 79, 79, 89, 89, 104, 104, 113, 113, 122, 122, 134, 134, 143, 143, 149, 149, 153, 153, 165, 165, 175, 175, 179, 179, 235, 235, 294, 294, 302, 302, 315, 315]}, "dispersion_cm-1": {"(ζ, 0, 0)": {"ζ = 0": [0, 0, 0, 14, 25, 26, 29, 35, 38, 38, 39, 40, 44, 49, 61, 63, 77, 79, 80, 95, 100, 108, 111, 113, 121, 125, 133, 135, 138, 145, 147, 150, 151, 157, 164, 170, 175, 176, 177, 182, 235, 237, 295, 297, 297, 304, 313, 316], "ζ = 1/4*": [5, 13, 21, 21, 23, 26, 34, 36, 36, 37, 41, 42, 43, 53, 55, 63, 78, 79, 84, 93, 102, 106, 113, 113, 121, 124, 134, 135, 140, 146, 147, 150, 151, 156, 164, 168, 175, 175, 178, 181, 235, 236, 295, 295, 299, 304, 314, 316], "ζ = 1/2": [12, 12, 23, 23, 32, 32, 35, 35, 38, 38, 42, 42, 44, 44, 59, 59, 79, 79, 89, 89, 104, 104, 113, 113, 122, 122, 134, 134, 143, 143, 149, 149, 153, 153, 165, 165, 175, 175, 179, 179, 235, 235, 294, 294, 302, 302, 315, 315]}, "(0, ζ, 0)": {"ζ = 0": [0, 0, 0, 14, 17, 27, 28, 29, 35, 39, 40, 40, 49, 49, 55, 63, 79, 80, 85, 95, 100, 108, 109, 115, 121, 126, 133, 134, 138, 145, 148, 150, 151, 157, 164, 170, 175, 176, 177, 182, 235, 237, 295, 297, 298, 299, 313, 321], "ζ = 1/2*": [-18, 8, 12, 21, 21, 24, 29, 29, 35, 39, 40, 41, 48, 50, 54, 61, 80, 81, 85, 95, 100, 108, 108, 115, 121, 125, 133, 134, 140, 145, 148, 151, 151, 156, 164, 170, 174, 177, 177, 182, 234, 238, 296, 296, 298, 299, 313, 321], "ζ = 1": [-25, 12, 17, 20, 22, 30, 30, 34, 35, 37, 39, 43, 48, 51, 53, 57, 80, 83, 84, 95, 100, 107, 108, 114, 121, 124, 133, 134, 142, 145, 147, 151, 152, 154, 164, 171, 174, 177, 177, 182, 234, 238, 296, 296, 298, 300, 313, 321]}, "(0, 0, ζ)": {"ζ = 0": [0, 0, 0, 14, 17, 26, 28, 29, 36, 38, 40, 43, 44, 49, 49, 63, 77, 79, 87, 95, 100, 108, 109, 113, 123, 125, 133, 134, 138, 145, 147, 150, 151, 157, 164, 170, 175, 177, 177, 182, 235, 237, 297, 297, 298, 301, 316, 320], "ζ = 1/2*": [-17, 3, 23, 23, 24, 27, 30, 35, 39, 40, 42, 44, 46, 56, 70, 75, 79, 79, 89, 94, 98, 101, 110, 111, 114, 116, 136, 138, 143, 145, 150, 154, 155, 157, 165, 169, 174, 176, 177, 181, 237, 240, 297, 299, 300, 301, 318, 319], "ζ = 1": [-25, 12, 17, 20, 22, 30, 30, 34, 35, 37, 39, 43, 48, 51, 53, 57, 80, 83, 84, 95, 100, 107, 108, 114, 121, 124, 133, 134, 142, 145, 147, 151, 152, 154, 164, 171, 174, 177, 177, 182, 234, 238, 296, 296, 298, 300, 313, 321]}}, "density_of_states": {"bin_width_cm-1": 20, "percent_of_modes": [3, 15, 11, 5, 7, 11, 6, 12, 11, 2, 0, 4, 0, 0, 6, 6, 0], "percent_imaginary": 1.7}, "mean_frequency_cm-1": null, "zero_point_energy_meV_per_atom": null, "vibrational_entropy_J_per_K_mol_atoms": null, "isochoric_heat_capacity_J_per_K_mol_atoms": null}, "structure": {"cell": {"a": 7.883, "b": 19.552, "c": 6.019}, "sites": [["K", "4b", 0.25, 0.1833, 0], ["Ag", "4a", 0, 0, 0.2817], ["Ag", "4b", 0.25, 0.3809, 0.2277], ["Nb", "4b", 0.25, 0.3839, 0.7269], ["Se", "4b", 0.25, 0.2802, 0.5107], ["Se", "4b", 0.25, 0.4875, 0.4903], ["Se", "8c", -0.0076, 0.3786, 0.9548]], "relaxed_in": "r²SCAN+rVV10", "starting_structure": "a calculated one from the Materials Project"}, "ground_state": {"method": "r²SCAN+rVV10", "program": "our DFT code", "energy_above_hull_meV_per_atom": 21, "magnetic_order": "none"}, "notes_on_the_results": {"notes": ["There are imaginary modes at 4 of the 6 wavevectors that were calculated. The lowest calculated mode is 25i cm⁻¹ at the zone-boundary point q = (0, 0, 1) ≡ (0, 1, 0). It has 73% of its kinetic energy on Se and 18% on Ag. Se moves furthest. So the crystal would probably distort at 0 K, unless zero-point motion prevents it. Heat can make such a structure stable, which harmonic phonons can't show.", "The sums over the modes don't count as values, since they need every mode to be real. With every imaginary mode, which is 1.7% of all, taken as a real one of the same size, the sums over the zone give a mean frequency of 127 cm⁻¹, a zero-point energy of 23.6 meV per atom, and at 298 K an entropy of 45.4 and a heat capacity of 23.9 J/(K·mol of atoms). The lowest gap in the spectrum runs from 126 to 133 cm⁻¹."]}, "run_times": {"this_property": ["Our DFT code, r²SCAN+rVV10 single point (16 atoms, 48 k-points): 28 s on 4 vCPUs (AMD EPYC).", "Our DFT code, r²SCAN+rVV10 single point, 122 runs: from 11 s (16 atoms, 48 k-points) to 1.7 min (32 atoms, 24 k-points) on 16 vCPUs, summing to 64 min.", "Our DFT code, r²SCAN DFPT permittivity and Born charges with their ground state (16 atoms, 36 k-points, further k-points of its own for the field's response): 20 s on 16 vCPUs (AMD EPYC).", "phonopy, phonon spectrum and thermal properties from given force constants (16 atoms): 5 s on 4 vCPUs (Intel Xeon).", "phonopy, phonon density of states from given force constants (16 atoms): 2 s on 4 vCPUs (Intel Xeon).", "phonopy, phonon dispersion from given force constants (16 atoms): 2 s on 4 vCPUs (Intel Xeon).", "Together these used 17 vCPU-hours."]}}